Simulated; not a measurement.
{"material": "amorphous SiO₂/largely crystalline HfO₂ with an oxide layer of 50% Sr and 50% Y", "family": "dipole layers between amorphous silica and largely crystalline hafnia", "design": {"dopant": "Sr", "codopant": "Y", "share": 50}, "added_cations_1e14_per_cm2": {"Sr": 3.63, "Y": 3.63}, "method": "Learned potentials made this structure. NEP89 quenched the two films, and PET-MAD relaxed them, and then, with every mass set to 25 u, melted the middle of the stack at 5000 K, held it at 3200 K for 4.5 ps, cooled it to 1400 K in 9 ps and then to 100 K, and relaxed it. r²SCAN at 500 eV (PAW, Γ point, dipole correction) then relaxed it for up to 12 steps, towards 0.12 eV/Å. Atoms tagged 0 stayed where the potentials put them, and those tagged 2 moved as one body. The undoped stacks' and crystalline oxides' values were calculated beforehand in the DFT code, with the same PAW files. A threshold shift is the vacuum step of a blank, which is the same stack with a layer of HfO₂, less this stack's.", "check_against_measurements": "This method missed its check: for six elements, differences between mean shifts were 0.32 V off, where 0.25 was allowed and predicting no change gives 0.44. That supports a large change's direction, and not its size. The other quantities are unchecked. Measured with Sr alone, in other stacks: the most negative of five caps of unknown dose (Kirsch et al., Applied Physics Letters, 2008), whose shifts were 0.25 to 0.6 V in size (Sivasubramani et al., VLSI Symposium 2007). Measured with Y alone, in other stacks: −0.14 V for 0.1 nm of its oxide, and −0.22 V for 0.7 nm (Zheng et al., IEEE Transactions on Electron Devices, 2022).", "limits": "There is no silicon channel, gate metal or fixed charge, and the layer was put at the interface by hand. The potentials have no explicit long-range electrostatics. PET-MAD's energies favour large dipoles more than r²SCAN's do, so it probably exaggerates differences between layers. The slab's free faces can set its gap. The melt's height is fixed by an assumed volume for each oxide, which the added thickness mostly repeats.", "note": "This is one small glass. Its step scatters from glass to glass by 0.6 to 1.2 V, depending on the layer, so only the mean of many is a prediction. A state's shares are as the DFT code divides it among the atoms, and another division would give other shares.", "zero_of_the_shifts": "The blank only adds HfO₂ to HfO₂, which should shift nothing, yet its vacuum step lies 0.26 ± 0.05 V from that of the stack with no layer, for an unknown cause. So the zero of these shifts is unsure by about that much, and those from the blank were mostly more negative than the measured ones.", "threshold_shift_of_all_cells_V": {"mean": -0.611, "standard_error": 0.078, "cells": 128, "mean_from_the_stack_with_no_layer": -0.346}, "r2SCAN": {"vacuum_step_hafnia_less_silica_eV": -1.023, "slab_gap_eV": 4.446, "highest_filled_state_shares": {"O": 0.93, "Si": 0.0, "Hf": 0.03, "Sr": 0.01, "Y": 0.03}, "lowest_empty_state_shares": {"O": 0.41, "Si": 0.0, "Hf": 0.59, "Sr": 0.0, "Y": 0.0}, "threshold_shift_V": -0.394, "largest_force_left_eV_per_angstrom": 0.092, "dopants": {"Sr": {"effective_coordination_number": 5.87, "oxygen_bond_angstrom": 2.539, "share_of_its_oxygens_on_Si": 0.43, "share_of_its_oxygens_on_Hf": 0.57}, "Y": {"effective_coordination_number": 5.25, "oxygen_bond_angstrom": 2.266, "share_of_its_oxygens_on_Si": 0.38, "share_of_its_oxygens_on_Hf": 0.56}}, "Si_O_Si_bridges": 45, "oxygens_on_one_Si": 7, "O_O_bonds": 0}, "structure_from_the_learned_potentials": {"cell_angstrom": [10.5, 10.5, 29.0], "elements": "O O O O O O Si O O O O O Si Si O O Si O O Si O O Si Si O O O Si O Si Si O O O O O Si O O O Si O O Si Si Si O Si Si Si Si Si O O Si Si O O O O O Si O O Si O O O O O O O Hf O Hf Hf O Hf Hf Hf O Hf O O O O O O O Hf Hf O Hf Hf O O O O Hf O O O Hf O O O O Hf O O O O O Hf O O O Hf Hf Hf O Hf O O O Hf Hf O O O O O O O O O O Hf Hf O O O Hf O Sr O O Y O Y Y Sr O Y O Sr O O Sr O O O", "tags": "110111010000111101000011111101010110011010100010111110011111100110000001211121212222122121212111212211212112111221112111122221221122122221211122111111111111111111", "positions_angstrom": [[8.224, 0.776, 10.783], [3.546, 1.193, 12.684], [5.738, 10.232, 6.212], [1.105, 8.079, 14.61], [2.854, 6.532, 13.178], [4.704, 1.615, 10.497], [6.43, 6.566, 7.441], [10.32, 4.932, 12.84], [1.25, 0.537, 7.326], [0.655, 1.933, 5.205], [3.642, 8.702, 6.651], [6.142, 5.999, 8.962], [9.033, 4.98, 11.771], [5.021, 6.731, 10.018], [10.055, 1.366, 9.011], [5.74, 10.38, 12.262], [0.728, 7.141, 7.842], [2.261, 1.843, 9.361], [9.621, 7.134, 5.295], [8.644, 1.46, 8.18], [10.139, 5.967, 7.599], [3.02, 0.403, 5.533], [1.905, 7.832, 13.225], [0.206, 0.932, 13.132], [6.003, 8.283, 13.864], [9.314, 0.073, 12.92], [9.728, 9.043, 10.573], [3.537, 5.271, 12.392], [0.461, 9.756, 5.1], [6.111, 8.793, 12.335], [0.999, 1.764, 8.362], [4.238, 5.656, 10.97], [2.16, 6.698, 7.189], [0.911, 7.352, 9.436], [8.821, 3.578, 11.006], [4.944, 6.432, 6.726], [1.363, 0.512, 5.709], [7.652, 2.45, 9.038], [0.766, 7.671, 12.08], [7.773, 0.113, 7.954], [3.596, 0.888, 9.573], [8.379, 9.39, 5.783], [7.777, 5.384, 12.665], [7.14, 9.61, 6.84], [4.124, 10.233, 6.59], [3.674, 7.267, 7.361], [6.576, 2.478, 11.734], [10.28, 2.947, 6.19], [10.443, 7.58, 10.687], [8.756, 9.958, 11.495], [2.774, 10.394, 12.074], [7.768, 2.362, 10.655], [0.268, 2.45, 12.594], [0.056, 8.493, 7.246], [9.87, 8.713, 5.793], [5.228, 1.484, 12.17], [1.188, 0.112, 12.167], [2.994, 9.049, 12.989], [9.423, 6.315, 10.864], [4.557, 4.57, 13.417], [0.436, 0.884, 14.7], [9.252, 5.818, 6.243], [8.962, 2.128, 6.728], [7.738, 8.814, 12.04], [0.998, 3.817, 13.088], [9.746, 4.379, 5.599], [3.961, 7.389, 8.956], [6.796, 8.162, 7.504], [7.65, 5.815, 6.648], [4.055, 0.388, 8.084], [0.745, 3.134, 7.506], [3.126, 10.119, 10.515], [5.207, 6.641, 22.37], [5.679, 9.711, 16.605], [5.333, 0.117, 18.47], [1.692, 5.508, 18.531], [5.206, 2.757, 23.843], [6.778, 7.904, 19.751], [3.456, 4.053, 23.473], [6.537, 7.816, 15.885], [1.707, 2.758, 23.846], [6.958, 9.304, 23.471], [10.457, 0.275, 22.085], [6.956, 2.804, 21.889], [5.417, 4.124, 19.195], [5.209, 8.01, 23.841], [5.206, 10.45, 23.895], [9.003, 0.743, 16.525], [3.455, 2.803, 21.888], [3.524, 2.969, 19.639], [3.457, 9.304, 23.471], [10.127, 9.56, 18.44], [6.954, 4.054, 23.473], [10.464, 3.07, 19.706], [3.186, 4.25, 17.894], [1.708, 4.151, 20.014], [3.457, 0.276, 22.081], [6.89, 1.63, 18.219], [8.705, 6.64, 22.371], [10.46, 8.054, 21.885], [3.314, 6.801, 18.156], [8.763, 1.569, 20.24], [10.457, 9.301, 23.472], [1.703, 6.79, 20.234], [3.458, 5.526, 22.084], [1.727, 9.302, 19.969], [0.109, 1.663, 18.285], [1.706, 6.64, 22.369], [4.816, 6.757, 15.973], [1.808, 1.667, 20.216], [1.703, 10.343, 16.695], [8.707, 8.009, 23.842], [8.706, 10.45, 23.9], [6.915, 2.936, 19.775], [0.281, 6.952, 18.042], [3.551, 9.516, 18.279], [10.458, 2.801, 21.891], [8.706, 0.528, 18.469], [0.075, 8.06, 19.713], [1.881, 0.296, 18.592], [6.559, 6.885, 17.95], [5.208, 1.39, 22.37], [3.458, 8.053, 21.886], [1.706, 5.199, 23.896], [5.206, 5.2, 23.898], [4.856, 5.448, 17.512], [1.707, 1.39, 22.373], [8.708, 2.759, 23.846], [5.201, 1.672, 20.252], [5.486, 2.041, 13.828], [8.703, 5.2, 23.899], [6.955, 5.526, 22.083], [8.608, 4.013, 19.496], [6.96, 8.054, 21.885], [1.706, 8.008, 23.84], [6.959, 0.278, 22.083], [1.708, 10.449, 23.898], [3.497, 8.119, 19.772], [10.456, 4.054, 23.475], [7.596, 6.128, 15.458], [5.121, 6.801, 20.277], [8.703, 7.17, 20.113], [8.709, 1.391, 22.374], [10.454, 5.526, 22.085], [9.012, 7.233, 13.745], [5.539, 7.872, 11.094], [8.459, 3.202, 15.247], [10.365, 9.538, 16.02], [0.236, 4.21, 17.819], [6.837, 4.337, 14.392], [3.808, 3.077, 14.802], [8.732, 5.648, 17.678], [8.344, 8.75, 15.485], [10.292, 2.588, 16.093], [3.602, 1.514, 18.248], [7.178, 0.608, 14.994], [5.228, 9.299, 20.004], [1.499, 3.616, 14.627], [3.336, 8.664, 16.03], [5.252, 4.04, 16.089], [7.35, 9.594, 18.796], [2.29, 4.215, 12.168]]}, "structure_after_r2SCAN": {"cell_angstrom": [10.5, 10.5, 29.0], "elements": "O O O O O O Si O O O O O Si Si O O Si O O Si O O Si Si O O O Si O Si Si O O O O O Si O O O Si O O Si Si Si O Si Si Si Si Si O O Si Si O O O O O Si O O Si O O O O O O O Hf O Hf Hf O Hf Hf Hf O Hf O O O O O O O Hf Hf O Hf Hf O O O O Hf O O O Hf O O O O Hf O O O O O Hf O O O Hf Hf Hf O Hf O O O Hf Hf O O O O O O O O O O Hf Hf O O O Hf O Sr O O Y O Y Y Sr O Y O Sr O O Sr O O O", "tags": "110111010000111101000011111101010110011010100010111110011111100110000001211121212222122121212111212211212112111221112111122221221122122221211122111111111111111111", "positions_angstrom": [[8.09, 0.631, 10.656], [3.48, 0.958, 12.621], [5.738, 10.232, 6.212], [1.076, 7.79, 14.445], [2.768, 6.332, 12.944], [4.656, 1.612, 10.516], [6.43, 6.566, 7.441], [10.329, 4.782, 12.612], [1.25, 0.537, 7.326], [0.655, 1.933, 5.205], [3.642, 8.702, 6.651], [6.142, 5.999, 8.962], [9.027, 4.824, 11.564], [4.997, 6.661, 9.982], [10.049, 1.374, 9.011], [5.744, 10.308, 12.202], [0.728, 7.141, 7.842], [2.248, 1.815, 9.371], [9.621, 7.134, 5.295], [8.644, 1.46, 8.18], [10.139, 5.967, 7.599], [3.02, 0.403, 5.533], [1.824, 7.613, 13.037], [0.222, 0.774, 12.864], [5.837, 8.188, 13.744], [9.301, -0.044, 12.729], [9.577, 8.894, 10.392], [3.504, 5.061, 12.232], [0.461, 9.756, 5.1], [6.055, 8.711, 12.249], [0.999, 1.764, 8.362], [4.274, 5.506, 10.867], [2.16, 6.698, 7.189], [0.952, 7.331, 9.416], [8.828, 3.38, 10.899], [4.944, 6.432, 6.726], [1.363, 0.512, 5.709], [7.572, 2.405, 8.995], [0.613, 7.568, 11.97], [7.773, 0.113, 7.954], [3.588, 0.867, 9.558], [8.379, 9.39, 5.783], [7.754, 5.242, 12.413], [7.14, 9.61, 6.84], [4.124, 10.233, 6.59], [3.674, 7.267, 7.361], [6.562, 2.377, 11.768], [10.28, 2.947, 6.19], [10.347, 7.47, 10.554], [8.662, 9.822, 11.358], [2.726, 10.216, 11.92], [7.686, 2.238, 10.609], [0.279, 2.298, 12.367], [0.056, 8.493, 7.246], [9.87, 8.713, 5.793], [5.136, 1.381, 12.171], [1.14, -0.06, 11.85], [2.885, 8.853, 12.816], [9.401, 6.15, 10.635], [4.451, 4.384, 13.328], [0.549, 0.681, 14.406], [9.252, 5.818, 6.243], [8.962, 2.128, 6.728], [7.681, 8.689, 11.987], [1.016, 3.662, 12.85], [9.746, 4.379, 5.599], [3.961, 7.389, 8.956], [6.796, 8.162, 7.504], [7.65, 5.815, 6.648], [4.055, 0.388, 8.084], [0.745, 3.134, 7.506], [3.189, 10.011, 10.388], [5.244, 6.321, 21.954], [5.734, 9.524, 16.295], [5.365, -0.15, 18.148], [1.719, 5.22, 18.074], [5.243, 2.437, 23.427], [6.834, 7.629, 19.382], [3.493, 3.733, 23.057], [6.583, 7.594, 15.625], [1.744, 2.437, 23.429], [6.995, 8.984, 23.055], [10.494, -0.046, 21.669], [6.993, 2.483, 21.473], [5.359, 3.811, 18.897], [5.246, 7.689, 23.425], [5.243, 10.129, 23.479], [9.026, 0.525, 16.15], [3.492, 2.482, 21.472], [3.564, 2.677, 19.224], [3.494, 8.983, 23.055], [10.157, 9.279, 18.052], [6.991, 3.733, 23.057], [10.507, 2.774, 19.304], [3.206, 3.984, 17.281], [1.8, 3.84, 19.543], [3.494, -0.045, 21.665], [6.921, 1.362, 17.825], [8.742, 6.319, 21.955], [10.497, 7.734, 21.468], [3.314, 6.524, 17.819], [8.79, 1.282, 19.839], [10.494, 8.981, 23.056], [1.702, 6.461, 19.819], [3.495, 5.206, 21.668], [1.746, 8.977, 19.566], [0.147, 1.369, 17.906], [1.743, 6.319, 21.953], [4.829, 6.58, 15.721], [1.843, 1.357, 19.817], [1.756, 10.061, 16.33], [8.744, 7.688, 23.426], [8.743, 10.13, 23.484], [6.937, 2.654, 19.375], [0.283, 6.63, 17.625], [3.599, 9.259, 17.918], [10.494, 2.481, 21.475], [8.731, 0.252, 18.078], [0.095, 7.733, 19.293], [1.901, -0.013, 18.215], [6.656, 6.615, 17.597], [5.245, 1.07, 21.954], [3.495, 7.732, 21.47], [1.743, 4.879, 23.48], [5.243, 4.879, 23.482], [4.93, 5.308, 17.267], [1.744, 1.069, 21.956], [8.745, 2.438, 23.43], [5.229, 1.34, 19.838], [5.362, 1.92, 13.801], [8.74, 4.879, 23.483], [6.992, 5.205, 21.667], [8.624, 3.707, 19.08], [6.997, 7.734, 21.469], [1.743, 7.688, 23.424], [6.996, -0.043, 21.667], [1.744, 10.128, 23.482], [3.52, 7.84, 19.38], [10.493, 3.733, 23.059], [7.582, 5.922, 15.099], [5.168, 6.483, 19.829], [8.744, 6.859, 19.727], [8.746, 1.07, 21.958], [10.491, 5.205, 21.669], [9.058, 6.979, 13.548], [5.471, 7.81, 11.034], [8.486, 3.038, 14.946], [10.393, 9.326, 15.674], [0.252, 3.902, 17.436], [6.797, 4.076, 14.056], [3.781, 3.043, 14.971], [8.746, 5.287, 17.198], [8.353, 8.533, 15.191], [10.31, 2.36, 15.748], [3.625, 1.27, 17.798], [7.156, 0.42, 14.713], [5.263, 8.987, 19.645], [1.505, 3.491, 14.392], [3.478, 8.591, 15.527], [5.488, 3.926, 15.921], [7.392, 9.32, 18.449], [2.268, 4.041, 11.881]]}, "run_times": ["melt and quench of 2 cells with the learned potential PET-MAD, 64 runs (162 atoms): 1,998 to 7,492 s each on 4 vCPUs (AMD EPYC, Intel Xeon).", "r²SCAN relaxation, 128 runs (162 atoms): 122 to 1,138 s each on 16 vCPUs (AMD EPYC, Intel Xeon).", "HSE06 single point, 4 runs (162 atoms): 464 to 1,174 s each on 16 vCPUs (AMD EPYC, Intel Xeon)."]}